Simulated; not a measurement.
{"formula": "ScTiAs", "space_group": "P4/nmm", "property": "magnetic ground state among collinear orders", "method": {"name": "r²SCAN", "program": "dft", "known_error": "On metals with no moment on V to Ni or in an f shell in our tests, it told rightly whether a magnet has a net moment or is an antiferromagnet in 4 of 7, gave moments to 7 of 18 that have no magnetic order, and made weak magnets' moments several times too large. Its competing phases and elements may have used any of our builds. Put on one zero, their energies agreed within 0.13 meV per atom in nine of ten, but about one magnetic run in fifty ended in another state."}, "notes": ["The moments are spins alone, and a site's is that within a sphere whose radius is about 0.4 of its atom's shortest bond."], "caution": "Some of these results are doubtful; see the notes after them.", "structure": {"origin_choice": 2, "cell": {"a": 3.831, "c": 7.293}, "sites": [["Sc", "2c", 0.25, 0.25, 0.3542], ["Ti", "2a", 0.75, 0.25, 0], ["As", "2c", 0.25, 0.25, 0.7381]], "relaxed_in": "r²SCAN", "starting_structure": "a calculated one from the Alexandria database"}, "values": {"magnetic_order": "antiferromagnetic", "kind_of_order_is_decided_in_this_method": false, "net_moment_μB_per_formula_unit": 0.0, "site_moments_μB": {"Ti": [0.38, -0.38]}, "list_of_orders": [{"order": "the ground state's order (spins opposed in half of the Ti–Ti pairs at 2.71 Å and none at 7.30 Å)", "energy_meV_per_magnetic_atom": -1.7}, {"order": "spins opposed in half of the Ti–Ti pairs at 2.71 Å and all at 7.30 Å", "energy_meV_per_magnetic_atom": -0.5}, {"order": "parallel spins (0.2 μB on Ti)", "energy_meV_per_magnetic_atom": 0}, {"order": "spins opposed in half of the Ti–Ti pairs at 2.71 Å and half at 7.30 Å", "energy_meV_per_magnetic_atom": 2.2}]}, "ground_state": {"method": "r²SCAN", "program": "dft", "energy_above_hull_meV_per_atom": 0}, "notes_on_the_results": {"notes": ["By their coarse meshes of k-points, the list's energies can be several meV off.", "The magnetic order is undecided, since the lowest states are too close to rank with confidence. One of them has a net moment of 0.4 μB per formula unit, and the values are for another. Spins are opposed in half of the Ti–Ti pairs at 2.71 Å and in half at 3.83 Å. The spins form (100) layers 1.9 Å apart, two up and two down. DFT often gives a metal weak moments that the real one lacks, so this one's may not be real.", "This is the lowest state found from ten collinear starts. The list's distances and energies, per Ti, are from rougher runs with fewer k-points, on the structure relaxed from parallel spins. With the two compared states relaxed and with the full k-points, this state lies 2.6 meV per Ti below parallel spins. The list leaves out the state without moments, which lies at +5.1."]}}